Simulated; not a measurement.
{"formula": "Zr6NiSi2", "space_group": "P-62m", "property": "optical response and colour of a metal", "method": {"name": "r²SCAN", "program": "dft", "known_error": "In our tests on 21 metals, its reflectance near 633 nm missed the measured one by 4 percentage points in the median, but by 19 to 28 in copper, TiN and AuAl₂, and in an earlier test by 38 in VN."}, "notes": ["The spectrum is that of independent particles, without local fields or spin–orbit coupling. The free electrons' damping isn't calculated, but taken as 0.1 eV. The transitions between bands are smeared by 0.1 eV, and their lifetimes, which would smooth peaks and dips, are left out.", "A reflectance is a flat surface's at normal incidence, and the colour is that of its mirror reflection in daylight. They and ε are means over polarisations. The film is free-standing and has that mean ε, and the sunlight is AM1.5G. The sphere is far smaller than the wavelength, and a value for a range is a mean over photon energy. The dip is the lowest clear local minimum from 390 to 750 nm, and its place is only rough.", "The lowest plasmon is taken as the first energy at which ε₁ rises through zero with an ε₂ under 2, or under 5 if that zero is sharp. The strongest peak of energy loss can lie far higher. Over 8 eV ε₁ often grazes zero, so the plasmon can be many eV wide, and another zero could have counted. Its energy hasn't been tested against measurement."], "structure": {"cell": {"a": 7.493, "c": 3.577}, "sites": [["Zr", "3f", 0.4129, 0, 0], ["Zr", "3g", 0.7476, 0, 0.5], ["Ni", "1a", 0, 0, 0], ["Si", "2d", "1/3", "2/3", 0.5]], "relaxed_in": "r²SCAN", "starting_structure": "a guess, made by putting other elements into a known structure and scaling its cell"}, "values": {"unscreened_plasma_energy_of_free_electrons_eV": 3.13, "least_unscreened_plasma_energy_over_polarisations_eV": 2.16, "polarisation_of_plasmon_and_onset": "along c", "lowest_plasmon_eV": 17.07, "interband_onset_eV": null, "reflectance_percent": {"450 nm": 47, "550 nm": 55, "633 nm": 51, "650 nm": 53}, "permittivity_at_633_nm": {"ε1": 1.3, "ε2": 18}, "dip_in_reflectance": {"wavelength_nm": 620, "reflectance_percent": 51}, "interband_ε2": {"0.5 eV": 74, "0.75 eV": 43, "1 eV": 32, "1.25 eV": 29, "1.5 eV": 29, "2 eV": 19, "3 eV": 13, "5 eV": 11}, "colour_CIELAB": {"L*": 79, "a*": -5, "b*": 5, "C*": 7}, "sunlight_absorbed_by_an_opaque_piece_percent": 42, "daylight_through_a_10_nm_film_percent": 22, "width_of_hyperbolic_range_eV": 0.0, "absorption_of_a_small_sphere_in_water_um2_per_um3": {"400 to 700 nm": 16, "700 to 1350 nm": 4.9}, "mean_interband_ε2_from_800_to_2500_nm": 38}, "ground_state": {"method": "r²SCAN", "program": "dft", "energy_above_hull_meV_per_atom": 63, "magnetic_order": "none"}, "notes_on_the_results": {"notes": ["The free electrons' plasma energy is 3.13 eV (2.2 across c and 4.5 along c). The plasmon is given for light polarised along c, where the crystal conducts best. That polarisation's ε₁ first rises through zero at 1.25 eV, but with an ε₂ of 24 that is too damped to count as a plasmon. The lowest zero that is sharp, or has little loss, is the plasmon at 17.07 eV.", "For light polarised along c, the ε₂ of the transitions between bands is already over 1 at 0.3 eV, the lowest energy that is looked at, so no onset is given. A clear window, in which it stays under 1 just above the plasmon, is looked for only where the plasmon lies under 5 eV.", "At 633 nm, by axis, ε is 3.9 + 18i across c and −3.9 + 19i along c. Depending on the polarisation, it reflects 49% across c and 57% along c, a contrast of 9 points by the unrounded values.", "The absorption of a small sphere of it in water has no strong, clear peak between 0.5 and 5 eV, but rises to 49 μm² per μm³ by 5 eV. The sphere's plasmon needs ε₁ near −3.5 and a small ε₂.", "From 1.57 eV to 2.42 eV, ε₁ is negative for one polarisation and positive for another, and that is the widest of several such stretches. But to count as hyperbolic it has to be larger in size than ε₂ in both, and no such range is 0.05 eV wide. Within that stretch it comes nearest at 2.12 eV, where ε is 5.2 + 21i across c and −4.9 + 20i along c."]}, "run_times": {"this_property": ["r²SCAN single point with independent-particle optics (9 atoms, 432 k-points, 137 bands, k·p interpolation between the k-points): 82 s on 4 vCPUs (AMD EPYC)."]}}